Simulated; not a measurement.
{"formula": "K2Pa2Se5", "space_group": "Cmce", "property": "relaxed structure and formation energy", "method": {"name": "r²SCAN+rVV10", "program": "dft", "known_error": "On compounds of Pa to Cm in our tests, with or without rVV10, it missed over 50 measured formation enthalpies by 0.07 to 0.08 eV per atom and 147 volumes by 2.2% on average. Its competing phases and elements may have used any of our builds. Put on one zero, their energies agreed within 0.13 meV per atom in nine of ten, but about one magnetic run in fifty ended in another state."}, "notes": ["A learned potential took the relaxation's first steps, and DFT finished it. No distortion of lower symmetry was looked for, except any that an order of spins or orbitals brings, so the crystal may be unstable against one.", "The values with spin–orbit coupling rest on a further run, with no atom moved and the spins started along c. All the others leave it out. With Pa to Cm we haven't tested the coupling's effect on the formation energy against measurement, and it can differ much between functionals and between programs.", "The hull is built from a list of measured and predicted phases of these elements, in the same method. Most of those were relaxed by a learned potential and then loosely by DFT, which in a few left the potential's cell as it was.", "In our tests the cohesive energies of Th to Cm missed by up to 1 eV per atom.", "A label such as Se1 counts that element's sites, in the structure's order.", "The formation energy is relative to bcc K, tetragonal Pa and trigonal Se.", "Our list of phases has no other structure of this formula, so none was compared.", "Few compounds of Pa have been made, so a missing competing phase is likelier than usual.", "A partly filled 5f shell has several states in r²SCAN, and a calculation can end in one that is up to 0.1 eV per atom above the lowest, with another gap and another ranking of the magnetic orders.", "The moments on protactinium are the spins alone, without the orbital moment, which opposes the spin and is usually as large or larger. The real moments on protactinium, and their order, may be quite different, or they may vanish.", "Protactinium has no stable isotope, so this crystal is radioactive.", "r²SCAN+rVV10 can choose the wrong magnetic order, or give one to a crystal that really has none."], "caution": "Some of these results are doubtful; see the notes after them.", "values": {"formation_energy_eV_per_atom": -1.653, "energy_above_hull_meV_per_atom": 1, "cohesive_energy_eV_per_atom": 4.88, "band_gap_eV": 0.1, "gap_is_direct": false, "least_direct_gap_eV": 0.2, "density_g_per_cm3": 6.25, "volume_Å3_per_atom": 27.58, "magnetic_order": "ferromagnetic", "kind_of_order_is_decided_in_this_method": false, "net_moment_μB_per_formula_unit": 2.0, "formation_energy_with_spin_orbit_eV_per_atom": -1.657, "band_gap_with_spin_orbit_eV": 0.13, "dimensions_of_bonding": 3, "is_polar": false, "nearest_neighbours_Å": {"Pa–Se": 2.87, "K–Se": 3.26}, "neighbours": {"K": "7 Se (1 at 3.26, 2 at 3.27 and 4 at 3.34 Å)", "Pa": "8 Se (2 at 2.87, 2 at 2.99 and 4 at 3.03 Å) and 1 Pa at 3.50 Å", "Se1": "4 Pa at 2.99 Å and 2 K at 3.26 Å", "Se2": "3 Pa (1 at 2.87 and 2 at 3.03 Å) and 3 K (1 at 3.27 and 2 at 3.34 Å)"}, "lowest_mixture_of_other_formulas": [{"formula": "K2PaSe3", "space_group": "C2/m", "share_of_atoms": 0.667, "formation_energy_eV_per_atom": -1.662, "structure_is_from": "Alexandria"}, {"formula": "PaSe2", "space_group": "Pnma", "share_of_atoms": 0.333, "formation_energy_eV_per_atom": -1.637, "structure_is_by_analogy": true}], "energy_above_that_mixture_meV_per_atom": 1}, "structure": {"cell": {"a": 15.871, "b": 7.908, "c": 7.912}, "sites": [["K", "8d", 0.2056, 0, 0], ["Pa", "8f", 0, 0.1565, 0.3434], ["Se", "4a", 0, 0, 0], ["Se", "16g", 0.1163, 0.1477, 0.6474]], "relaxed_in": "r²SCAN+rVV10", "before_relaxation": {"source": "a calculated one from the Alexandria database", "space_group": "Cmce", "cell": {"a": 16.189, "b": 7.956, "c": 7.962}, "sites": [["K", "8d", 0.2048, 0, 0], ["Pa", "8f", 0, 0.1576, 0.3424], ["Se", "4a", 0, 0, 0], ["Se", "16g", 0.1137, 0.146, 0.6458]]}}, "notes_on_the_results": {"notes": ["Through its 8 Se, Pa shares faces with 5 Pa, and corners with 2 Pa. That count leaves out K.", "The relaxed crystal is itself among the listed phases, one from Alexandria.", "The magnetic order is undecided, since the lowest states are too close to rank with confidence.", "The band gap is indirect, from the zone-boundary point k = (1, 0, 0) to a point near k = (1, 0.37, 0.34). Both edges of the gap belong to the majority spin. The least direct gap within one spin lies at a point near k = (0.96, 0.3, 0.27). r²SCAN puts the filled 5f levels of protactinium too high and the empty ones too low, so the real gap may be much wider than r²SCAN's. Here k is in the reciprocal axes of the conventional cell.", "Spin–orbit coupling changes the gap by at most a third, and on average narrows the direct gaps by under a third of the least one, so the bands are taken not to be inverted by it."]}, "run_times": {"relaxation_and_ground_state": ["The learned potential PET-MAD, first guess at the structure, which DFT may not use (18 atoms): 13 s on 4 vCPUs (AMD EPYC).", "r²SCAN+rVV10 single point, 15 runs: from 30 s (18 atoms, 36 k-points, light settings) to 78 min (18 atoms, 256 k-points, spin-polarised) on 4 vCPUs, summing to 2.2 h.", "r²SCAN+rVV10 single point, 2 runs (36 atoms, spin-polarised): 10 s (18 k-points, light settings) and 73 s (128 k-points) on one H100 GPU.", "r²SCAN+rVV10 single point, 3 runs (spin-polarised): from 86 s (36 atoms, 18 k-points, light settings) to 13 min (72 atoms, 16 k-points, light settings) on 16 vCPUs (AMD EPYC), summing to 22 min.", "r²SCAN+rVV10 single point (72 atoms, 64 k-points, spin-polarised): 52 min on 32 vCPUs (Intel Xeon).", "r²SCAN+rVV10 relaxation, 2 runs (spin-polarised): 35 s (18 atoms, 90 k-points, 6 steps) and 6.8 min (72 atoms, 12 k-points, 11 steps) on one H100 GPU.", "r²SCAN+rVV10 relaxation (36 atoms, 18 k-points, spin-polarised, 7 steps): 8.7 min on 16 vCPUs (AMD EPYC).", "r²SCAN+rVV10 single point with band energies (18 atoms, 256 k-points, bands at 77 k-points, spin-polarised): 4.0 min on 16 vCPUs (AMD EPYC).", "r²SCAN+rVV10 single point with band energies, 2 runs (18 atoms, 256 k-points, spin-polarised): 15 min (bands at 29 k-points) and 21 min (bands at 30 k-points) on 4 vCPUs (AMD EPYC).", "r²SCAN+rVV10 single point with band energies (18 atoms, 36 k-points, bands at 17 k-points, spin-polarised): 9 s on one H100 GPU.", "r²SCAN+rVV10+SOC single point with band energies (18 atoms, 36 k-points, bands at 17 k-points): 2.3 min on 4 vCPUs (AMD EPYC 9R45).", "r²SCAN+rVV10+SOC single point with band energies (18 atoms, 36 k-points, with a search for the band edges over many further k-points): 67 s on 16 vCPUs (Intel Xeon 6975P-C).", "Together these used 48 vCPU-hours and 8.9 min of an H100."]}}